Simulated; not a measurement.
{"material": "AlN with Zn on 16.7% of the cation sites and Zr on 16.7% of the cation sites, as a (0001) film at -1% biaxial strain", "series": ["AlN with 8 X on cation sites and 8 Zr on cation sites, in a cell of 48 formula units, as a film at -1% strain: the element X changes", "AlN with 8 Zn on cation sites and 8 X on cation sites, in a cell of 48 formula units, as a film at -1% strain: the element X changes", "AlN with n Zn on cation sites and n Zr on cation sites, in a cell of 48 formula units, as a film at -1% strain: the number n changes", "AlN with 8 Zn on cation sites and 8 Zr on cation sites, in a cell of 48 formula units, as a film: the strain changes"], "method": "Plane-wave PAW DFT in our DFT code, with static nuclei, in a neutral periodic cell of 48 formula units, Al32Zn8Zr8N48. Structures were searched with the learned potential PET-MAD, which also proposed the steps, and relaxed on r²SCAN+rVV10's forces at the k-point (¼, ¼, ¼). Values in r²SCAN, PBEsol and LDA are each relaxed again in that functional, on its own lattice, and HSE06's are single points on the r²SCAN+rVV10 structures. Energies, gaps and charges are taken on four k-points that include Γ, after a search for lower electronic states, which also tries spin in the main method, and in the others if the gap is narrow. A gap is between the last filled and the first empty level there, a defect's included. The smooth cutoff is centred at 570 eV, or 510 eV in HSE06. The film is a bulk cell with no surfaces, whose plane is held at this strain from the same composition's stress-free wurtzite phase (positive is tensile). Its height is free. The cations are in one fixed quasi-random arrangement. Coordinations are Hoppe's effective ones, with their weighted bond lengths. The layered structure is the wurtzite's own cell, relaxed with each column's mean buckling held at zero, so it needn't be a minimum. Two cells' levels are lined up by the mean electrostatic potential at their N atoms. There is no vibrational, surface or interface energy.", "known_errors": ["The checks against measurements give mean differences, for r²SCAN+rVV10 unless another method is named. Our marks were set beforehand. A value's is in brackets, and changes between compositions or stresses have to be within 50% of their size, with 80% going the right way.", "The lattice constant a, against AlScN and GaScN films: 0.8% off on 13 values (mark 1%); the changes are 31% off; 9 of 9 go the right way. This met our marks.", "The ratio c/a, against AlScN, AlBN, GaScN and ZnMgO films: 0.9% off on 20 values (mark 1.5%); the changes are 33% off; 12 of 12 go the right way. This met our marks.", "The HSE06 gap, against AlScN, AlBN, AlYN and ZnMgO films: 12% off on 13 values (mark 10%); the changes are 39% off; 7 of 8 go the right way. This missed our marks.", "The dopant's share past which rock salt is lower than wurtzite, against where it first appears in films: 33% off on 4 values (mark 25%). This missed our marks. It's 49% against 35 to 40% in AlScN, 37% against 58% in ZnMgO, and 19% against 30% in AlCrN.", "Other dopants weren't checked, nor the effects of vacancies or strain.", "VASP's r²SCAN+rVV10 differs by 1% on 7 energies (of 339 meV per formula unit on average).", "In undoped crystals, on 33 energies (of 350 meV per formula unit on average), the differences from the RPA are 3% for r²SCAN+rVV10, 5% for r²SCAN, 9% for PBEsol, 6% for LDA and 4% for HSE06.", "A doped cell's stress-free phases are searched twice, the second time harder. So a lower form may remain.", "Another quasi-random arrangement of the dopants changed 36 energies between phases by 5% on average, and 27 meV per formula unit at most."], "energy_over_the_wurtzite_phase_meV_per_formula_unit": {"layered hexagonal (held flat)": {"r²SCAN+rVV10": 376.3, "r²SCAN": 378.9, "PBEsol": 339.5, "LDA": 348.7, "HSE06": 373.3, "methods_agree_on_the_sign": "yes"}}, "lowest_of_these": {"r²SCAN+rVV10": "wurtzite", "r²SCAN": "wurtzite", "PBEsol": "wurtzite", "LDA": "wurtzite", "HSE06": "wurtzite"}, "changes": {"from": "AlN with Zn on 16.7% of the cation sites and Zr on 16.7% of the cation sites, as a (0001) film at 0% biaxial strain", "the layered hexagonal (held flat) phase's energy over the wurtzite phase's, in meV per formula unit": {"r²SCAN+rVV10": 64.0, "r²SCAN": 62.0, "PBEsol": 63.0, "LDA": 65.9, "HSE06": 63.1, "methods_agree_on_the_sign": "yes"}, "the wurtzite phase's gap, in eV": {"r²SCAN+rVV10": -0.02, "r²SCAN": -0.01, "PBEsol": -0.02, "LDA": -0.01, "HSE06": -0.04, "methods_agree_on_the_sign": "too close to tell"}, "the wurtzite phase's last filled and first empty levels, in eV": {"HSE06": [0.0, -0.03]}}, "phases": {"wurtzite": {"search": "PET-MAD relaxed 17 starts, of which 17 kept this phase, and r²SCAN+rVV10 refined 1.", "r²SCAN+rVV10": {"a_A": 3.188, "c_A": 5.106, "c_over_a": 1.602, "mean_u": 0.3833, "least_and_most_buckling_of_a_column_A": [0.37, 0.7], "volume_per_cation_site_A3": 22.48, "by_element": {"Al": {"coordination": 3.9, "bond_A": 1.891, "bader_charge_e": 2.5}, "Zn": {"coordination": 3.9, "bond_A": 2.028, "bader_charge_e": 1.08}, "Zr": {"coordination": 4.0, "bond_A": 2.056, "bader_charge_e": 2.29}, "N": {"coordination": 3.8, "bond_A": 1.93, "bader_charge_e": -2.23}}, "mean_stress_in_the_plane_GPa": -3.5}, "r²SCAN": {"a_A": 3.193, "c_A": 5.117}, "PBEsol": {"a_A": 3.193, "c_A": 5.105}, "LDA": {"a_A": 3.168, "c_A": 5.06}, "gap_eV": {"r²SCAN+rVV10": 2.14, "r²SCAN": 2.17, "PBEsol": 1.81, "LDA": 1.77, "HSE06": 2.94}}, "layered hexagonal (held flat)": {"r²SCAN+rVV10": {"a_A": 3.188, "c_A": 4.713, "c_over_a": 1.478, "mean_u": 0.5, "least_and_most_buckling_of_a_column_A": [0.0, 0.0], "volume_per_cation_site_A3": 20.75, "by_element": {"Al": {"coordination": 3.3, "bond_A": 1.819, "bader_charge_e": 2.51}, "Zn": {"coordination": 3.2, "bond_A": 1.915, "bader_charge_e": 1.1}, "Zr": {"coordination": 4.0, "bond_A": 2.028, "bader_charge_e": 2.29}, "N": {"coordination": 3.3, "bond_A": 1.857, "bader_charge_e": -2.24}}, "mean_stress_in_the_plane_GPa": -29.3}, "r²SCAN": {"a_A": 3.193, "c_A": 4.74}, "PBEsol": {"a_A": 3.193, "c_A": 4.691}, "LDA": {"a_A": 3.168, "c_A": 4.641}, "gap_eV": {"r²SCAN+rVV10": 1.23, "r²SCAN": 1.29, "PBEsol": 0.87, "LDA": 0.78, "HSE06": 2.02}, "last_filled_and_first_empty_levels'_shifts_from_the_wurtzite_phase_eV": {"HSE06": [0.49, -0.43]}}}, "r²SCAN+rVV10_structure_of_the_wurtzite_phase": {"cell_A": [[9.565, 0.0, 0.0], [0.0, 11.045, 0.0], [0.0, 0.0, 10.212]], "fractional_positions": {"Al": "0.9922 0.0101 0.9990; 0.1650 0.2417 0.0006; 0.0023 0.1618 0.2495; 0.9936 0.0072 0.5014; 0.1614 0.2466 0.5032; 0.9986 0.1688 0.7494; 0.1672 0.4087 0.7489; 0.9997 0.6756 0.2612; 0.1627 0.9300 0.2497; 0.9966 0.4981 0.5161; 0.9868 0.6673 0.7479; 0.1635 0.9353 0.7527; 0.3297 0.1659 0.2548; 0.5037 0.4027 0.2502; 0.5060 0.2434 0.5031; 0.3369 0.4915 0.0016; 0.5052 0.7546 0.9900; 0.5016 0.9283 0.2555; 0.5117 0.7572 0.5073; 0.4990 0.9167 0.7475; 0.8307 0.2395 0.9928; 0.6674 0.1572 0.2549; 0.6690 0.9979 0.5001; 0.8331 0.2444 0.5069; 0.6691 0.1598 0.7421; 0.8259 0.4110 0.7471; 0.6596 0.4999 0.9901; 0.8358 0.9253 0.2548; 0.6719 0.4996 0.5120; 0.8323 0.7556 0.5060; 0.6679 0.6685 0.7527; 0.8332 0.9205 0.7502", "Zn": "0.1660 0.4056 0.2548; 0.3405 0.9988 0.0043; 0.3404 0.0089 0.4991; 0.3318 0.1608 0.7415; 0.5029 0.4119 0.7470; 0.3415 0.6670 0.7577; 0.6676 0.9910 0.9997; 0.8231 0.7624 0.9998", "Zr": "0.9985 0.4941 0.9902; 0.1566 0.7642 0.9771; 0.1736 0.7640 0.5163; 0.5008 0.2413 0.9892; 0.3322 0.6687 0.2260; 0.3373 0.4914 0.4983; 0.8368 0.4080 0.2552; 0.6710 0.6712 0.2444", "N": "0.9972 0.0032 0.1880; 0.1628 0.2382 0.1863; 0.9955 0.1689 0.4367; 0.1497 0.4138 0.4515; 0.9967 0.0062 0.6862; 0.1529 0.2525 0.6856; 0.9980 0.1731 0.9375; 0.1797 0.4072 0.9376; 0.9989 0.5162 0.1938; 0.1508 0.7630 0.1927; 0.9967 0.6635 0.4506; 0.1500 0.9260 0.4336; 0.9967 0.4985 0.7045; 0.1526 0.7594 0.7208; 0.9856 0.6636 0.9299; 0.1550 0.9393 0.9356; 0.3331 0.0011 0.2075; 0.5040 0.2410 0.1989; 0.3323 0.1867 0.4380; 0.5238 0.4093 0.4356; 0.3317 0.9842 0.6894; 0.5118 0.2421 0.6847; 0.3211 0.1672 0.9407; 0.4984 0.4229 0.9460; 0.3444 0.4857 0.1930; 0.5046 0.7687 0.1799; 0.3487 0.6744 0.4354; 0.5144 0.9113 0.4373; 0.3213 0.4979 0.6929; 0.5105 0.7512 0.6890; 0.3383 0.6604 0.9758; 0.4987 0.9073 0.9291; 0.6693 0.9986 0.2021; 0.8329 0.2355 0.1833; 0.6722 0.1642 0.4409; 0.8350 0.4151 0.4572; 0.6684 0.9968 0.6852; 0.8333 0.2485 0.6900; 0.6792 0.1616 0.9254; 0.8166 0.4059 0.9392; 0.6606 0.4905 0.1817; 0.8458 0.7611 0.2040; 0.6718 0.6643 0.4482; 0.8361 0.9175 0.4431; 0.6774 0.5073 0.6925; 0.8310 0.7535 0.6901; 0.6595 0.6614 0.9420; 0.8465 0.9237 0.9311"}}, "run_times": ["one phase's search with PET-MAD, and its r²SCAN+rVV10 relaxations in our DFT code, 2 runs (96 atoms): 192 to 258 s each on 8 vCPUs (AMD EPYC).", "one phase's r²SCAN+rVV10 relaxations in our DFT code as a clamped film, with starts and steps from PET-MAD (96 atoms): 618 s on 8 vCPUs (Intel Xeon).", "one route's r²SCAN+rVV10 relaxations and elastic bands in our DFT code, with starts and steps from PET-MAD (96 atoms): 937 s on 8 vCPUs (Intel Xeon 6975P-C).", "r²SCAN+rVV10 single points in our DFT code, with a search for lower electronic states and Bader charges (96 atoms): 471 s on 8 vCPUs (AMD EPYC 9755).", "the phases, bands and saddle relaxed again in r²SCAN, in our DFT code, with steps from PET-MAD (96 atoms): 515 s on 8 vCPUs (AMD EPYC 9755).", "r²SCAN single points in our DFT code, with a search for lower electronic states (96 atoms): 198 s on 8 vCPUs (AMD EPYC 9755).", "the phases, bands and saddle relaxed again in PBEsol, in our DFT code, with steps from PET-MAD (96 atoms): 471 s on 8 vCPUs (AMD EPYC 9755).", "PBEsol single points in our DFT code, with a search for lower electronic states (96 atoms): 69 s on 8 vCPUs (AMD EPYC 9755).", "the phases, bands and saddle relaxed again in LDA, in our DFT code, with steps from PET-MAD (96 atoms): 564 s on 8 vCPUs (AMD EPYC 9755).", "LDA single points in our DFT code, with a search for lower electronic states (96 atoms): 51 s on 8 vCPUs (AMD EPYC 9755).", "HSE06 single points in our DFT code, with a search for lower electronic states (96 atoms): 56 s on one H100."]}